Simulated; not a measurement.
{"formula": "Sr2ZnSn2OS6", "space_group": "P-42_1m", "property": "a U for most anions' p and metals' d shells, and the gap", "method": {"name": "ACBN0, starting from the crystal as relaxed in r²SCAN", "program": "Octopus 16.4; Quantum ESPRESSO 7.5", "run_in": "PBEsol+U by ACBN0", "as_run": ["Octopus calculated a U, less its J, for each shell below, from its own orbitals and occupations by ACBN0, self-consistently in PBEsol, without spin or spin–orbit coupling and with no atom moved."], "by_quantity": ["band gap: PBEsol with ACBN0's U's"], "in_general": "ACBN0 gives most anions' p shells and most metals' filled or filling d shells a U, from their Hartree–Fock energy, self-consistently in PBEsol without spin–orbit coupling. Its orbitals aren't orthogonalised, which can change gaps by 1 eV. A magnet starts from its ground state's order, and its orbitals' states aren't searched. On 67 crystals, four magnetic, our tests missed measured gaps by 0.5 eV on average, and by up to 2.4. Octopus calculates the U's and the bands, and Quantum ESPRESSO checks the gap with the same U's. Our own scripts read the gaps from them."}, "notes": ["Octopus calculated a U, less its J, for each shell below, from its own orbitals and occupations by ACBN0, self-consistently in PBEsol, without spin or spin–orbit coupling and with no atom moved.", "The band edges were sought on the k-mesh, and at the ground state's own edges and nearest valleys."], "structure": {"cell": {"a": 9.702, "c": 6.367}, "sites": [["Sr", "4e", 0.1569, 0.6569, 0.4906], ["Zn", "2a", 0, 0, 0], ["Sn", "4e", 0.3669, 0.8669, 0.931], ["O", "2c", 0, 0.5, 0.2094], ["S", "4e", 0.3662, 0.8662, 0.2978], ["S", "8f", 0.0631, 0.1635, 0.2489]], "relaxed_in": "r²SCAN", "starting_structure": "a measured one from the Crystallography Open Database"}, "values": {"band_gap_by_ACBN0_in_eV": 2.73, "mean_U_of_the_most_electronegative_anion's_p_shell_by_ACBN0_in_eV": 0.6}, "notes_on_the_results": {"notes": ["Hubbard U: Sn 4d 17.06, Zn 3d 9.00, O 2p 0.57, S1 3p 3.77 and S2 3p 3.70 eV. No other shell gets one. A state counts towards a U by its share on that shell, so the U is smaller, often by half, where the shell's band mixes with another.", "Band gap: those U's give 2.73 eV (Quantum ESPRESSO, which checks it, gives 2.75 eV). It is direct. In plain PBEsol, on the same structure, the gap is 1.91 eV."]}, "run_times": {"this_calculation": ["Octopus, PBEsol ACBN0 self-consistent DFT+U ground state with a second run without U (24 atoms, 16 k-points, 38×58×58 real-space grid): 70 min on 32 vCPUs (AMD EPYC)."]}}